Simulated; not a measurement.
{"formula": "Cu12Zn3Ge", "space_group": "P4/mmm", "property": "orbital make-up of the electronic states", "method": {"name": "r²SCAN, with Löwdin's projections of the states", "program": "our DFT code", "known_error": "In our tests on 61 crystals, our DFT code and VASP agreed within 0.05 eV on a centre and 1 point on a share nine times in ten, but another choice of orbitals often changes a share by 10 to 60% of itself, and typically moves a centre by 0.1 eV, or by 0.3 for an early metal's d and 0.7 for a metal's p."}, "notes": ["Our DFT code projects the states on free atoms' orbitals, made orthogonal by Löwdin's method, and our own script averages over energy, so counts and shares are approximate.", "A shell's centre is the mean energy of the middle 80% of its filled states, over all its element's atoms, and its marks are the means around their 10% and 90% points. Its count includes its share of the bonds, so a formally empty shell has one too.", "In our tests against measurement (in arXiv:1505.05245 and arXiv:2007.11150), r²SCAN put the d states of Zn and Cd 1.6 to 3.2 eV too high.", "Energies are from the Fermi level, and states are counted down to −12 eV, or −17 for Zn 3d, Ge 4s and Ge 4p. A shell may have gaps between its marks, so its centre is a mean and needn't be a level. Weight in a distant band can pull a mark far out, and the centre too.", "Densities of states are of both spins, and are converged to about 5%, except beside narrow peaks and in dips. Those at the Fermi level are averaged over about 0.1 eV, so beside a steep edge they take in its tail."], "caution": "Some of these results are doubtful; see the notes after them.", "structure": {"cell": {"a": 3.654, "c": 14.399}, "sites": [["Cu", "1a", 0, 0, 0], ["Cu", "1b", 0, 0, 0.5], ["Cu", "2g", 0, 0, 0.2487], ["Cu", "4i", 0, 0.5, 0.1241], ["Cu", "4i", 0, 0.5, 0.3736], ["Zn", "1c", 0.5, 0.5, 0], ["Zn", "2h", 0.5, 0.5, 0.2481], ["Ge", "1d", 0.5, 0.5, 0.5]], "relaxed_in": "r²SCAN", "starting_structure": "a calculated one from the Alexandria database"}, "values": {"filled_shells": {"Cu 3d": {"electrons_per_atom": 9.8, "centre_eV": -3.29, "lower_mark_eV": -4.7, "upper_mark_eV": -2.2}, "Zn 3d": {"electrons_per_atom": 10.0, "centre_eV": -7.74, "lower_mark_eV": -7.9, "upper_mark_eV": -7.1}, "Ge 4s": {"electrons_per_atom": 1.6, "centre_eV": -9.12, "lower_mark_eV": -11.7, "upper_mark_eV": -1.9}, "Ge 4p": {"electrons_per_atom": 3.5, "centre_eV": -4.29, "lower_mark_eV": -7.5, "upper_mark_eV": -0.6}}, "states_at_the_fermi_level_per_eV_per_atom": 0.26, "mean_states_per_eV_per_atom_in_ranges_from_the_fermi_level": {"−1.5 to 0 eV": 0.31, "−0.3 to 0 eV": 0.28, "0 to 0.3 eV": 0.28, "0 to 1.5 eV": 0.25}, "shares_at_the_fermi_level_percent": {"Cu 3d": 26, "Ge 4p": 11, "Ge 4s": 2, "the rest": 61}, "states_at_the_fermi_level_per_eV_per_atom_of_its_element": {"Cu 3d": 0.091, "Zn 3d": 0.006, "Ge 4s": 0.071, "Ge 4p": 0.46}}, "ground_state": {"method": "r²SCAN", "program": "our DFT code", "energy_above_hull_meV_per_atom": 8, "magnetic_order": "none"}, "notes_on_the_results": {"notes": ["Within 1.5 eV of the Fermi level the density of states, per eV and atom and averaged over about 0.1 eV, is highest (0.38) at −0.70 eV. Within 1.5 eV of the Fermi level it is lowest (0.21) at +1.25 eV.", "The rest of the states lies in shells that aren't named, such as most elements' outer s, or in no orbital, as between the atoms. At the Fermi level it is so large that the named shells are a poor description. Most metals' empty p shells aren't projected on, so their neighbours' counts and shares take in part of that weight."]}, "run_times": {"this_property": ["Our DFT code, r²SCAN single point with density of states (16 atoms, 300 k-points, 1,620-point k-mesh for the density of states): 39 s on 16 vCPUs (Intel Xeon)."]}}